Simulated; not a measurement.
{"formula": "Bi2TeO6", "space_group": "Cmce", "property": "point defect", "of": {"defect": "O vacancy", "site": ["O", "8e", 0.25, 0.2483, 0.25]}, "method": {"name": "DD-RSH-CAM supercell at one k-point, with the atoms relaxed from where r²SCAN left them after a search in PBEsol, and corrected for its size, with r²SCAN's changes of energy in a larger supercell of 180 atoms", "program": "VASP 6.6.1, with our DFT code for the band gap and the permittivities, and pydefect 0.10.1 for the correction", "known_error": "Seven anion vacancies' levels were 0.2 eV from measured ones on average; those tests had no larger supercell and no relaxation in the hybrid."}, "notes": ["An element's sites are numbered in the order in which the structure lists them.", "The remaining notes are on the crystal's structure and ground state.", "A real form can lie above another if it is made at high pressure or temperature. DFT can also misrank two forms, as r²SCAN puts rutile above anatase, and hcp Co above bcc."], "caution": "Some of these results are doubtful; see the notes after them.", "structure": {"cell": {"a": 5.387, "b": 16.665, "c": 5.386}, "sites": [["Bi", "8f", 0, 0.1729, 0.4869], ["Te", "4a", 0, 0, 0], ["O", "8e", 0.25, 0.2483, 0.25], ["O", "8e", 0.25, 0.4721, 0.25], ["O", "8f", 0, 0.1094, 0.0778]], "relaxed_in": "r²SCAN", "starting_structure": "a calculated one from the Materials Project"}, "values": {"stable_charges": null, "transition_levels": null}, "ground_state": {"method": "r²SCAN", "program": "our DFT code", "energy_above_hull_meV_per_atom": 8, "magnetic_order": "none"}, "notes_on_the_results": {"notes": ["By its imaginary polar vibration the perfect crystal would distort at 0 K, and these numbers are for the undistorted form.", "Charges from +2 to 0 were calculated, in a supercell of 72 atoms whose images lie 10.3 Å apart. There, at one mean-value k-point, away from Γ, VASP relaxed 25 defect structures with PBEsol, and then, with r²SCAN, the best at each charge that the defect held. A relaxation stops, often at its first step in the second functional, once it is predicted to gain under 4 meV more in the first or 8 meV in the second, and that gain is counted. One that runs out of steps may have up to 50 meV left. The size correction (after Kumagai and Oba) uses a static permittivity taken as 20 to over 200 by axis. In our DFT code's perturbation theory with r²SCAN a polar vibration is imaginary, at 25i cm⁻¹, so the crystal has no static permittivity of its own, and that vibration is taken as real and very soft. Each of three sites of O had its own search through the charges. The numbers here are for the site O1, on which the defect costs least in r²SCAN, to within 0.1 eV, in mid-gap.", "VASP then relaxed the perfect cell and two of the defect's structures in DD-RSH-CAM, on the same lattice. The perfect cell's atoms moved by up to 0.13 Å, which gained 0.48 eV, and the defect's structures were given the same moves beforehand. The valence-band top is the perfect cell's highest level, moved by r²SCAN's step from its k-point to the true top. The gap of 3.84 eV is DD-RSH-CAM's by our DFT code on r²SCAN's structure, plus the 0.21 eV by which relaxing widened it at the cell's k-point. These values leave out spin–orbit coupling, which hardly changes the ground state's gap. DD-RSH-CAM's share of exact exchange falls from 100% at short range to 18% at long range, which is the inverse of the crystal's electronic permittivity, and is half way between at 0.3 Å.", "With r²SCAN, VASP also relaxed the states that are stable or nearly so in a larger supercell, of 180 atoms whose images lie 13.9 Å apart, and corrected them likewise. That changed their energies by +0.15 eV at +2 and +0.06 eV at 0. DD-RSH-CAM wasn't run in that cell, and its energies at those charges are given the same changes.", "Its levels in DD-RSH-CAM aren't settled, since the perfect crystal itself gains 0.23 eV in that hybrid, on r²SCAN's lattice, by the distortion that the defect sets off.", "Counting from the valence-band top, the study from r²SCAN's energies, in HSE06's gap of 2.8 eV, has (+2/0) unsettled at 1.59 eV. Not all of that study's levels are settled.", "These further numbers aren't settled. By DD-RSH-CAM's own states, at +2 and 0, (+2/0) lies 1.77 eV below the conduction-band bottom.", "The remaining notes are on the crystal's structure and ground state.", "The crystal lies 8 meV per atom above another structure of this formula, one from our own calculations in space group P2_1/c.", "Without spin–orbit coupling, a wide gap in r²SCAN of an oxide of Bi is typically within about 10% of the measured edge of absorption."]}, "run_times": {"this_property": ["Our DFT code, r²SCAN DFPT permittivity and Born charges with their ground state (18 atoms, 75 k-points, further k-points of its own for the field's response): 16 s on 16 vCPUs (AMD EPYC).", "Our DFT code, RPA@r²SCAN dielectric matrix at one q-point with its ground state (18 atoms, 4 k-points, 1,008 empty bands, 150 eV screening cutoff): 30 s on 16 vCPUs (AMD EPYC).", "Our DFT code, DD-RSH-CAM single point (18 atoms, 36 k-points): 47 s on 16 vCPUs (Intel Xeon).", "Our DFT code, DD-RSH-CAM's screened stand-in single point with band energies, 2 runs (18 atoms, 36 k-points): 67 s (bands at 1 k-point) and 73 s (bands at 4 k-points) on 16 vCPUs (AMD EPYC).", "Our DFT code, r²SCAN single point (18 atoms, 36 k-points): 10 s on 4 vCPUs (Intel Xeon Platinum 8488C).", "Our DFT code, HSE06 single point with band energies (18 atoms, 36 k-points, bands at 4 k-points): 83 s on 16 vCPUs (AMD EPYC).", "Our DFT code, r²SCAN single point with band energies (18 atoms, 100 k-points, bands at 4 k-points): 12 s on 4 vCPUs (Intel Xeon 6975P-C).", "Our DFT code, r²SCAN DFPT Γ-point phonons, permittivity and Born charges with their ground state (18 atoms, 75 k-points, further k-points of its own for the field's response): 50 s on 16 vCPUs (AMD EPYC).", "pydefect, finite-size charge corrections, 32 runs: 2 to 6 s each on 4 vCPUs, summing to 94 s.", "Its runs, timed or not, include those on the perfect crystal, and the semilocal search for the defect's structures."]}}